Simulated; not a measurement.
{"formula": "MoSi2", "space_group": "P6_222", "property": "a dopant's or impurity's charge states, levels and formation energy", "of": {"defect": "interstitial Pd"}, "series": ["Guests between the atoms in MoSi2 (P6_222)", "Pd between the atoms in different crystals"], "results": {"r²SCAN": {"method": {"name": "r²SCAN supercell at one k-point, searched from several starting structures in PBEsol, corrected for its size, and set against HSE06's band edges, with the energies of the states that are stable or nearly so from a larger supercell of 162 atoms at four k-points", "program": "VASP 6.6.1 for the supercells and the alignment of the band edges, and our DFT code for the host's permittivities, gap in HSE06 and competing phases, with our own scripts for the search, the relaxations and the size correction", "known_error": "As it's run here, against 10 measured levels of interstitials (all in Si or Ge), this method was 0.08 eV off on average, or 7% of the gap (18% at worst), where guessing mid-gap is 27% off. Any that it didn't find in the gap (2) count as at its edge. That passed our mark. As it's run here, against 33 measured levels of 4d and 5d metals on a site (21 in Si or Ge), this method was 0.18 eV off on average, or 14% of the gap (35% at worst), and mostly too high, where guessing mid-gap is 26% off. Any that it didn't find in the gap (5) count as at its edge. That passed our mark. For impurities of all sorts it missed our pass mark in Ge, since it lacked over a fifth of the levels and it often mistook the change from one guest to another: 29 levels were 24% of the gap off on average, and mostly too high. The tests of the method as it's run here weren't blind: the calculation, and our rules for which values count, were refined after results on those cases had been seen, though nothing was fitted to them. Formation energies were checked only for 8 interstitial 3d metals in Si, and were 0.43 eV (16%) from measured ones on average, and mostly too low.", "formation_energies": "They are VASP's, all lowered by 0.07 eV, which is our DFT code's difference from it on single points at a charge of 0, each with its own elements. That is because VASP's PAW files here are lighter."}, "values": {"host_band_gap_in_HSE06_eV": 0.54, "stable_charges": [0], "transition_levels": [], "formation_energy_with_fermi_level_at_valence_band_top_eV": {"0": 5.09, "-2": 6.2, "-4": 7.48}, "formation_energy_with_fermi_level_in_mid_gap_eV": 5.09, "growth_for_these_energies": {"favours_the_defect": "most", "chemical_potentials_from_elements_at_0_K_eV": {"Pd": -0.78}, "in_equilibrium_with": ["solid Mo₅Si₃ from the Materials Project", "solid Pd₂Si from the Materials Project"]}}, "bader_charges": {"method": "Bader's partition of r²SCAN's density in our DFT code, on VASP's structures and spins, in units of e. They are usually much smaller than formal charges.", "doubt": "For this defect, or for many in silicon, our DFT code warned of the partition, or left some electrons in basins without a nucleus. So all these charges may be far off.", "by_the_cell's_charge": {"0": {"guest": -2.51, "nearest_neighbours": [{"element": "Si", "count": 4, "mean_charge": 0.49, "in_the_perfect_crystal": -0.09}]}}}, "second_code": {"method": "Our DFT code repeated the stable states in r²SCAN as single points on VASP's structures and spins, with its own PAW files and its own energies of the elements. It then searched each for a lower electronic state, with the spin free and the atoms held. The structures, the band edges, any change in a larger supercell and any hydrogen-like estimate are taken from the first calculation, so those aren't checked.", "formation_energy_from_the_elements_in_mid_gap": {"VASP_eV": 4.38, "dft_eV": 4.31, "difference_as_percent": -1.6}, "search_by_charge": {"0": "It found no state more than 0.05 eV lower."}}}, "HSE06": {"method": {"name": "HSE06 supercell at one k-point, with the atoms relaxed from where r²SCAN left them after a search in PBEsol, and corrected for its size, with r²SCAN's changes of energy in a larger supercell of 162 atoms at four k-points", "program": "Our DFT code, after the semilocal runs in VASP 6.6.1, with our own scripts for the search, the relaxations and the size correction", "known_error": "As it's run here, against 9 measured levels of interstitials (all in Si or Ge), this method was 0.13 eV off on average, or 12% of the gap (28% at worst), where guessing mid-gap is 26% off. Any that it didn't find in the gap (2) count as at its edge. That missed our pass mark, since it lacked over a fifth of the levels. It gave no value for 1 more. As it's run here, against 33 measured levels of 4d and 5d metals on a site (21 in Si or Ge), this method was 0.12 eV off on average, or 10% of the gap (32% at worst), and mostly too high, where guessing mid-gap is 26% off. Any that it didn't find in the gap (6) count as at its edge. That passed our mark. For impurities of all sorts it missed our pass mark in Ge, since it lacked over a fifth of the levels and it often mistook the change from one guest to another: 30 levels were 24% of the gap off on average, and mostly too high. The tests of the method as it's run here weren't blind: the calculation, and our rules for which values count, were refined after results on those cases had been seen, though nothing was fitted to them."}, "values": {"host_band_gap_eV": 0.54, "stable_charges": null, "transition_levels": [{"charges": "0/-2", "above_valence_band_eV": null, "below_conduction_band_eV": null}]}}, "DD-RSH-CAM": {"method": {"name": "DD-RSH-CAM supercell at one k-point, with the atoms relaxed from where r²SCAN left them after a search in PBEsol, and corrected for its size, with r²SCAN's changes of energy in a larger supercell of 162 atoms at four k-points", "program": "Our DFT code, after the semilocal runs in VASP 6.6.1, with our own scripts for the search, the relaxations and the size correction", "known_error": "As it's run here, against 9 measured levels of interstitials (all in Si or Ge), this method was 0.23 eV off on average, or 20% of the gap (54% at worst), and mostly too high, where guessing mid-gap is 26% off. Any that it didn't find in the gap (2) count as at its edge. That missed our pass mark, since it lacked over a fifth of the levels. It gave no value for 1 more. As it's run here, against 31 measured levels of 4d and 5d metals on a site (21 in Si or Ge), this method was 0.17 eV off on average, or 13% of the gap (32% at worst), and mostly too high, where guessing mid-gap is 25% off. Any that it didn't find in the gap (6) count as at its edge. That passed our mark. It gave no value for 2 more. For impurities of all sorts it missed our pass mark in Ge, since it lacked over a fifth of the levels and it often mistook the change from one guest to another: 30 levels were 23% of the gap off on average, and mostly too high. The tests of the method as it's run here weren't blind: the calculation, and our rules for which values count, were refined after results on those cases had been seen, though nothing was fitted to them."}, "values": {"host_band_gap_eV": 0.36, "stable_charges": [0], "transition_levels": []}}}, "agreement": "The functionals r²SCAN and DD-RSH-CAM agree that this defect stays neutral, with no donor or acceptor level. The defect has no settled list of charges in HSE06. No level has a value in two of them. Levels that aren't settled in HSE06 are left out of this comparison, and may differ more. These results aren't independent: the hybrids start from r²SCAN's structures and spins, or from each other's, and try no other charge, and r²SCAN takes HSE06's band edges.", "formation_energy_from_the_elements_in_mid_gap": {"about": "The guest comes from its element at 0 K, and any atom that it replaces returns to its own, so no compound limits their chemical potentials. The Fermi level is in the middle of HSE06's gap, and each method has its own lowest charge there. The elements have r²SCAN's structures and magnetic orders in each method, but for weak moments and moves worth under 0.05 eV, and any change that r²SCAN found in a larger supercell is added in each. Unless it's noted otherwise, the r²SCAN and rev-vdW-DF2 values are VASP's, shifted by our DFT code's difference from it on single points in r²SCAN. The HSE06 value comes from the same code and supercells as its levels, with no dispersion forces. The rev-vdW-DF2 value comes from single points in VASP on r²SCAN's structures and spins, at each charge within 0.5 eV of the lowest in r²SCAN. HSE06's and rev-vdW-DF2's formation energies haven't been checked against measurements.", "r²SCAN": {"program": "VASP, shifted towards our DFT code", "charge": 0, "energy_eV": 4.31}, "HSE06": {"no_value": "It isn't settled in this method."}, "rev-vdW-DF2": {"program": "VASP, shifted towards our DFT code", "charge": 0, "energy_eV": 4.44}, "agreement": {"on_the_sign": "they agree", "spread_eV": 0.13, "spread_as_percent_of_the_mean_size": 3}}, "explaining_quantities": {"about": "These are for the first supercell, and the charges that came out stable, except those whose energy is only an estimate. Each functional relaxes from the last one's structure, and stops once it's predicted to gain under 8 meV more (16 in r²SCAN, after its first step), so distances may be a few hundredths of an Å off its own minimum, or still the last one's. One k-point can split bonds that should be equal, by as much as 6% for a soft centre in a narrow gap, and so a splitting of that size doesn't show a real distortion. A guest's move off its site may be false too. Orbitals are Kohn–Sham ones at the supercell's one k-point, which misses the band edges, and count from that functional's own valence-band top with no correction for the cell's charge, so they aren't transition levels. The nearest atoms needn't all be bonded.", "host_band_edges_on_r²SCAN's_structure_with_the_mean_potentials_aligned": {"r²SCAN": {"valence_band_top_eV": 0.0, "conduction_band_bottom_eV": 0.16}, "HSE06": {"valence_band_top_eV": -0.21, "conduction_band_bottom_eV": 0.32}}, "host_static_permittivity_in_r²SCAN_principal_values": [47.0, 55.0, 55.0], "r²SCAN": {"moments_and_shares": "within VASP's atomic spheres", "by_charge": {"0": {"no_atom_moved_in_this_functional": true, "nearest_atoms_Å": {"Si": [2.15, 2.15, 2.15, 2.15], "Mo": [2.66, 2.66, 2.66, 2.66]}, "largest_move_of_a_host_atom_Å": 0.48, "the_cell's_moment_μB": 0, "highest_filled_orbital": {"eV": -0.35, "percent_on_the_guest": 1}, "lowest_empty_orbital": {"eV": 0.47, "percent_on_the_guest": 1}}}}, "HSE06": {"moments_and_shares": "Hirshfeld's and Voronoi's, in our DFT code", "by_charge": {"0": {"is_settled": false, "nearest_atoms_Å": {"Si": [2.14, 2.14, 2.14, 2.15], "Mo": [2.67, 2.67, 2.67, 2.67]}, "largest_move_of_a_host_atom_Å": 0.48, "the_cell's_moment_μB": 0, "highest_filled_orbital": {"eV": -0.38, "percent_on_the_guest": 1}, "lowest_empty_orbital": {"eV": 0.86, "percent_on_the_guest": 1}}, "-2": {"is_settled": false, "nearest_atoms_Å": {"Si": [2.14, 2.15, 2.16, 2.18], "Mo": [2.65, 2.66]}, "largest_move_of_a_host_atom_Å": 0.6, "the_cell's_moment_μB": 0, "highest_filled_orbital": {"eV": -0.16, "percent_on_the_guest": 0}, "lowest_empty_orbital": {"eV": 0.8, "percent_on_the_guest": 1}}}}, "DD-RSH-CAM": {"moments_and_shares": "Hirshfeld's and Voronoi's, in our DFT code", "by_charge": {"0": {"nearest_atoms_Å": {"Si": [2.14, 2.14, 2.15, 2.15], "Mo": [2.67, 2.67, 2.67, 2.68]}, "largest_move_of_a_host_atom_Å": 0.48, "the_cell's_moment_μB": 0, "highest_filled_orbital": {"eV": -0.38, "percent_on_the_guest": 1}, "lowest_empty_orbital": {"eV": 0.64, "percent_on_the_guest": 1}}}}}, "structure": {"host": {"relaxed_in": "r²SCAN", "relaxed_by": "our DFT code", "cell": {"a": 4.584, "c": 6.577}, "sites": [["Mo", "3c", 0.5, 0, 0], ["Si", "6i", 0.1639, 0.3278, 0]], "starting_structure": "a calculated one from the Materials Project"}, "defect_in_r²SCAN": {"supercell_vectors_Å": [[0.0, -7.94, -6.577], [0.0, -7.94, 6.577], [-9.168, 0.0, -6.577]], "the_16_nearest_atoms_from_the_guest_by_charge_Å": {"0": [["Si", 1.51, -0.63, 1.39], ["Si", 0.2, 1.63, -1.39], ["Si", -1.52, 0.64, 1.38], ["Si", -0.21, -1.63, -1.39], ["Mo", 2.39, 0.07, -1.17], ["Mo", 1.24, 2.05, 1.17], ["Mo", -2.39, -0.06, -1.17], ["Mo", -1.25, -2.04, 1.17], ["Si", 1.1, 0.71, 3.35], ["Si", -1.12, -0.7, 3.34], ["Si", 1.15, 0.62, -3.35], ["Si", -1.17, -0.62, -3.35], ["Si", 1.12, -3.26, 1.08], ["Si", -1.13, 3.27, 1.08], ["Si", 2.29, -2.62, -1.09], ["Si", -2.29, 2.62, -1.09]]}}}, "notes": {"on all the methods": ["Charges from +4 to −4 were calculated, in a supercell of 72 atoms whose images lie 10.3 Å apart. There, at one mean-value k-point, away from Γ, VASP relaxed 130 defect structures with PBEsol, and then, with r²SCAN, the best at each charge that the defect held. A relaxation stops, often at its first step in the second functional, once it is predicted to gain under 4 meV more in the first or 8 meV in the second (16 after its first step), and that gain is counted. One that runs out of steps may have up to 50 meV left. The size correction (after Kumagai and Oba) uses a static permittivity of 47 to 55 by axis. That permittivity may not be converged. Of the structures in PBEsol, 88 began from random places, at charges of 0, −1, −2, −3 and −4, and eleven of these came to no usable end. An earlier best structure at each such charge was also relaxed further in PBEsol, towards a tolerance of 0.2 meV. Where PBEsol left other forms near the best there, the lowest few were relaxed in r²SCAN too. That stage, with its finds carried to nearby charges, lowered the first supercell's own state by 0.08 eV at −1, 0.56 eV at −2, 0.08 eV at −3 and 0.61 eV at −4.", "Only its likeliest places and some random ones were calculated, so a lower one may have been missed.", "A guest that takes a host atom's site, and leaves that atom between the others, can count as this defect too, but the search often misses such forms. The values aren't compared with those of the two as separate defects, which may cost less.", "Only the nearest neighbours are listed, so longer bonds may be left out.", "Every value leaves out spin–orbit coupling, which in r²SCAN hardly changes the host's gap.", "The host was relaxed with its symmetry kept. On a coarser k-mesh that both codes took, VASP's gap with the supercell's PAW files differs from our DFT code's in HSE06 by +0.002 eV (+0.4%), and in DD-RSH-CAM by −0.005 eV (−1.4%).", "DD-RSH-CAM's share of exact exchange comes from the electronic permittivity in r²SCAN, and wasn't made self-consistent. Fitted to the screening in the random-phase approximation on r²SCAN's bands, its inverse range is 1.50 Å⁻¹.", "The search can still miss a lower structure. In 91 settled defects of a random sample, twelve further random starting structures at each charge that they held lowered the least energy at some Fermi level by over 0.1 eV in 11, in r²SCAN's first supercell. The median of those falls was 0.4 eV (17% of the gap), and the largest 1.9 eV. Counting unstable charges too, 27 of 424 states fell by over 0.1 eV. This record's search had one more round than was tested there, and how often that still misses a structure wasn't measured.", "At a charge of −1 and −3, the search's last stage replaced its earlier state, for a gain of under 0.5 eV. That earlier state could still be the lower in a larger supercell or a hybrid.", "To scale any error here, 0.1 eV is 19% of this crystal's gap in HSE06. The tests and other runs of ours that the methods' notes cite mostly used earlier builds of the programs."], "on r²SCAN": ["Aligned by the mean electrostatic potential, HSE06's valence-band top lies 0.21 eV below r²SCAN's, and its conduction-band bottom 0.16 eV above r²SCAN's, whose gap is 0.16 eV with the supercell's settings. Unless it is said below, a deep level stays put while those edges move, so its depth changes by that edge's shift.", "With r²SCAN, VASP also relaxed the states that are stable or nearly so in a larger supercell, of 162 atoms whose images lie 13.2 Å apart, and corrected them likewise. That changed their energies by −0.07 eV at 0, −0.03 eV at −2 and −0.03 eV at −4. In that cell they and the perfect crystal were last relaxed with four k-points in place of one, which by itself changed their energies by up to 0.03 eV. The results include those changes, while the structures are the first cell's. Any other charge takes the change of the nearest one that was repeated. Counting from the valence-band top, the first cell alone gave (0/−2) unsettled at 0.53 eV.", "The defect is neutral at every Fermi level, with no level in the gap. No negative state was found to be stable in the gap (though the crossing (0/−2) lies only 0.02 eV inside the conduction band).", "At a charge of 0, it has 4 Si at 2.15 Å.", "From its element at 0 K, whatever else that would form, it costs 0.78 eV less.", "Where Pd has a partly filled d or f shell, its levels are less sure, since r²SCAN misplaces such a shell.", "The chemical potentials rest on energies at 0 K in r²SCAN, by our DFT code, of the elements, the host and any competing phases, each relaxed within its symmetry and searched for lower magnetic states in small cells. Those phases were picked from lists of known and predicted crystals by earlier calculations and learned potentials' estimates, so one may have been missed. Unmeasured cells that seem to be only the host with a little of the guest weren't counted."], "on HSE06": ["Our DFT code then relaxed the perfect cell and five of the defect's structures in HSE06, on the same lattice. The perfect cell's atoms hardly moved. The valence-band top and the gap of 0.54 eV are HSE06's by our DFT code for the crystal's own cell, whose atoms were relaxed likewise, but on a k-mesh and with its symmetry kept. That hardly changed the gap.", "At each structure's end our DFT code searched for a lower electronic state, with the net spin free. The atoms were held in that search, so it can miss a state that is lower only once they have moved. For the states that count it found none more than 0.03 eV lower.", "With r²SCAN, VASP also relaxed the states that are stable or nearly so in a larger supercell, of 162 atoms whose images lie 13.2 Å apart, and corrected them likewise. That changed their energies by −0.07 eV at 0, −0.03 eV at −2 and −0.03 eV at −4. In that cell they and the perfect crystal were last relaxed with four k-points in place of one, which by itself changed their energies by up to 0.03 eV. HSE06 wasn't run in that cell, and its energies at those charges are given the same changes. Any other charge takes the change of the nearest one that was repeated.", "As the Fermi level rises through the gap, the defect's charge seems to go from 0 to −2. (0/−2) isn't settled: at a charge of −1, its hole might trap itself in so polar a crystal, and no distortion that would trap it was calculated. Whatever that state's energy, the charges 0 and −2 cross 0.51 eV above the valence-band top and 0.03 eV below the conduction-band bottom. The charge of 0 may not be stable at all, since the state at a charge of −1 may lie lower. No positive state was found to be stable in the gap.", "Counting from the valence-band top, the study from r²SCAN's energies, in the same gap, has no level in the gap.", "At a charge of 0, it has 4 Si at 2.14 Å. At a charge of −2, it has 4 Si at 2.14 to 2.18 Å.", "The defect's own relaxation in HSE06 gained 0.01 eV at 0, 0.02 eV at −2 and 0.03 eV at −4.", "Where Pd has a partly filled d or f shell, its levels are less sure, since its starting structures and spins come from semilocal functionals, and a hybrid too can misplace such a shell.", "These further numbers aren't settled. States at a charge of −1 and −3 aren't counted, since a carrier is held only weakly or loosely, and a distortion that wasn't calculated might trap it. If they are counted, then by HSE06's own states, at 0, −1, −2, −3 and −4, the metastable (−1/−2) lies 0.13 eV below the conduction-band bottom, the uncounted state at a charge of −3 misses being stable by 0.18 eV and the uncounted state at a charge of −1 misses being stable by 0.10 eV. The energy of so spread an electron depends on the cell. At its one k-point, the perfect crystal's lowest empty level lies 0.42 eV above the conduction-band bottom, and the electron gains up to 0.14 eV by exchange with itself."], "on DD-RSH-CAM": ["Our DFT code then relaxed the perfect cell and five of the defect's structures in DD-RSH-CAM, on the same lattice. The perfect cell's atoms hardly moved. The valence-band top and the gap of 0.36 eV are DD-RSH-CAM's by our DFT code for the crystal's own cell, whose atoms were relaxed likewise, but on a k-mesh and with its symmetry kept. That hardly changed the gap. DD-RSH-CAM's share of exact exchange falls from 100% at short range to 4% at long range, which is the inverse of the crystal's electronic permittivity, and is half way between at 0.3 Å. Where a band edge is made of d levels whose shell isn't full, DD-RSH-CAM's gap can be far too wide: by 1 to 3 eV in the monoxides from MnO to NiO (Liu et al., 2020, J. Phys.: Condens. Matter 32, 015502). In our tests it is 0.7 eV too wide in TiO₂, whose shell is empty, and in LiCoO₂, whose cobalt has no moment, it is 6.5 eV where HSE06 gives 4.2.", "At each structure's end our DFT code searched for a lower electronic state, with the net spin free. The atoms were held in that search, so it can miss a state that is lower only once they have moved. For the states that count it found none more than 0.03 eV lower.", "With r²SCAN, VASP also relaxed the states that are stable or nearly so in a larger supercell, of 162 atoms whose images lie 13.2 Å apart, and corrected them likewise. That changed their energies by −0.07 eV at 0, −0.03 eV at −2 and −0.03 eV at −4. In that cell they and the perfect crystal were last relaxed with four k-points in place of one, which by itself changed their energies by up to 0.03 eV. DD-RSH-CAM wasn't run in that cell, and its energies at those charges are given the same changes. Any other charge takes the change of the nearest one that was repeated.", "The defect is neutral at every Fermi level, with no level found in the gap. No positive state was found to be stable in the gap. No negative state was found to be stable in the gap (though the crossing (0/−2) lies only 0.05 eV inside the conduction band).", "Counting from the valence-band top, the study from r²SCAN's energies, in HSE06's gap of 0.5 eV, has no level in the gap.", "At a charge of 0, it has 4 Si at 2.14 Å.", "The defect's own relaxation in DD-RSH-CAM gained 0.01 eV at 0, 0.01 eV at −2 and 0.01 eV at −4.", "Where Pd has a partly filled d or f shell, its levels are less sure, since its starting structures and spins come from semilocal functionals, and a hybrid too can misplace such a shell.", "These further numbers aren't settled. States at a charge of −1 and −3 aren't counted, since a carrier is held only weakly or loosely, and a distortion that wasn't calculated might trap it. If they are counted, then by DD-RSH-CAM's own states, at 0, −1, −2, −3 and −4, the uncounted state at a charge of −3 misses being stable by 0.31 eV, and the uncounted state at a charge of −1 misses being stable by 0.10 eV. The energy of so spread an electron depends on the cell. At its one k-point, the perfect crystal's lowest empty level lies 0.40 eV above the conduction-band bottom, and the electron gains up to 0.08 eV by exchange with itself."]}, "run_times": ["HSE06 single point, with a search for lower states, in our DFT code (72 atoms): 545 s on 8 vCPUs (Intel Xeon).", "HSE06 relaxation, with a search for lower states, in our DFT code, 6 runs (72 to 73 atoms): 228 to 1,997 s each on 8 vCPUs (Intel Xeon).", "HSE06 band edges of the host in our DFT code, 2 runs (9 atoms): 13 to 14 s each on 16 vCPUs (Intel Xeon).", "HSE06 relaxation of the host's own cell in our DFT code (9 atoms): 14 s on 8 vCPUs (AMD EPYC).", "DD-RSH-CAM single point, with a search for lower states, in our DFT code (72 atoms): 745 s on 8 vCPUs (Intel Xeon).", "DD-RSH-CAM relaxation, with a search for lower states, in our DFT code, 6 runs (72 to 73 atoms): 112 to 2,229 s each on 8 vCPUs (AMD EPYC, Intel Xeon).", "DD-RSH-CAM band edges of the host in our DFT code, 2 runs (9 atoms): 20 s each on 16 vCPUs (Intel Xeon).", "DD-RSH-CAM relaxation of the host's own cell in our DFT code (9 atoms): 30 s on 8 vCPUs (Intel Xeon).", "HSE06 single point of a reference in our DFT code (1 atoms): 12 s on 8 vCPUs (AMD EPYC).", "r²SCAN single point, with a search for lower states, in our DFT code, 2 runs (72 to 73 atoms): 38 to 134 s each on 8 vCPUs (AMD EPYC, Intel Xeon).", "r²SCAN single point of a reference in our DFT code (1 atoms): 8 s on 8 vCPUs (Intel Xeon)."]}